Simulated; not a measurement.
{"formula": "Fr2VBr6", "space_group": "I4/mmm", "property": "band gap", "method": {"name": "HSE06, without phonons or spin–orbit coupling, but for the values that name the coupling", "program": "dft", "known_error": "In our tests on 44 magnetic insulators of 3d metals, HSE06 missed the measured gap, mostly an edge of absorption, by 0.7 eV on average, and was usually too wide."}, "notes": ["The least direct gap is taken within one spin.", "HSE06 can hold up moments and open a false gap in a compound that is really a metal, as many with one d electron or a mixed valence are.", "That is with the moments along c, and is only an estimate, since a magnet's band edges may be other states in the two methods.", "Coordinates of k are in the reciprocal axes of the conventional cell.", "The remaining notes are on the crystal's structure and ground state.", "Nearly all the compounds of Fr from which the hull is built are copies of like elements' compounds, so a missing competing phase is likelier than usual.", "r²SCAN+U+rVV10 can choose the wrong magnetic order, or give one to a crystal that really has none.", "A U can give moments to a compound with one d electron that really has none, as it does the metal SrVO₃, and VO₂, whose ions really pair.", "With a U, an order of the d orbitals can distort a crystal far more than it really does."], "caution": "The crystal's structure or ground state is in some doubt; see the notes after the results.", "structure": {"cell": {"a": 7.529, "c": 10.839}, "sites": [["Fr", "4d", 0, 0.5, 0.25], ["V", "2a", 0, 0, 0], ["Br", "4e", 0, 0, 0.2317], ["Br", "8h", 0.2335, 0.2335, 0]], "relaxed_in": "r²SCAN+U+rVV10 (U = 1 eV on V)", "starting_structure": "a guess, made by putting other elements into another crystal's structure, with its cell estimated from like compounds, by learned potentials and a fit to DFT's volumes"}, "values": {"band_gap_eV": 1.68, "gap_type": "between opposite spins", "valence_top_at": "Γ", "conduction_bottom_at": "zone-boundary point k = (0, 0, 1)", "least_direct_gap_eV": 1.7, "least_direct_gap_at": "zone-boundary point k = (0, 0, 1)", "band_gap_with_spin_orbit_eV": 1.6, "sizes_of_the_largest_moments_within_atomic_spheres_μB": {"V": 1.04}}, "ground_state": {"method": "r²SCAN+U+rVV10", "program": "dft", "energy_above_hull_meV_per_atom": 5, "band_gap_eV": 0.78, "band_gap_with_spin_orbit_eV": 0.71, "magnetic_order": "ferromagnetic", "kind_of_order_is_decided_in_this_method": false}, "notes_on_the_results": {"notes": ["The valence top is in the minority spin, and the conduction bottom in the other.", "The gap with spin–orbit coupling is HSE06's, less the 0.08 eV that the coupling takes from the gap in r²SCAN+U+rVV10 on this structure.", "The remaining notes are on the crystal's structure and ground state.", "The crystal's relaxation began in space group Fm-3m with 9 atoms in the primitive cell, and didn't keep that symmetry.", "The magnetic order is undecided, since the lowest states are too close to rank with confidence. The spins lie 7.5 Å or more apart and hardly couple, so they would be paramagnetic at all but the lowest temperatures.", "The gap depends on the order: in r²SCAN+U+rVV10 and on the same k-points, another state, with opposed spins and no net moment, has a gap that is 0.15 eV wider."]}, "run_times": {"this_property": ["HSE06 single point with band energies (9 atoms, 3×3×3 k-mesh, bands at 5 k-points, spin-polarised): 30 s on 16 vCPUs (Intel Xeon)."]}}